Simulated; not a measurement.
{"formula": "BeSe", "space_group": "P4/nmm", "property": "electric field gradients and quadrupole couplings", "method": {"name": "r²SCAN+rVV10", "program": "dft", "known_error": "In our tests on 74 crystals, 83 quadrupole couplings of various elements lay typically 10% from the measured ones, and within 25% four times in five, though small ones can be far off."}, "notes": ["The gradients are for atoms at rest. Vzz is the tensor's principal value of largest size.", "The remaining notes are on the crystal's structure and ground state.", "The gap in r²SCAN+rVV10 is typically 20 to 30% too narrow, by our tests."], "structure": {"origin_choice": 2, "cell": {"a": 3.632, "c": 5.658}, "sites": [["Be", "2a", 0.75, 0.25, 0], ["Se", "2c", 0.25, 0.25, 0.2362]], "relaxed_in": "r²SCAN+rVV10", "starting_structure": "a calculated one from the Alexandria database"}, "values": {"sites": {"Be": {"Vzz_1e21_V_per_m2": 0.0}, "Se": {"Vzz_1e21_V_per_m2": -1.95, "asymmetry": 0.0}}}, "ground_state": {"method": "r²SCAN+rVV10", "program": "dft", "energy_above_hull_meV_per_atom": 149, "magnetic_order": "none"}, "notes_on_the_results": {"notes": ["At Be, Vzz is under 0.005 in size, and is counted as zero.", "The remaining notes are on the crystal's structure and ground state.", "The crystal lies 149 meV per atom above another structure of this formula, one from the Materials Project in space group F-43m."]}, "run_times": {"this_property": ["r²SCAN+rVV10 single point with electric field gradients (4 atoms, 500 k-points): 5 s on 4 vCPUs (AMD EPYC)."]}}